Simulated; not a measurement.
{"formula": "YCu6Ga6", "space_group": "Immm", "property": "electric field gradients and quadrupole couplings", "method": {"name": "r²SCAN", "program": "dft", "known_error": "In our tests on 74 crystals, 83 quadrupole couplings of various elements lay typically 10% from the measured ones, and within 25% four times in five, though small ones can be far off."}, "notes": ["The gradients are for atoms at rest. Vzz is the tensor's principal value of largest size. A coupling is the size of eQVzz/h, for the isotope's tabulated quadrupole moment Q (Stone, IAEA, INDC(NDS)-0833, 2021). A site's number counts its element's sites in the structure's order."], "caution": "Some of these results are doubtful; see the notes after them.", "structure": {"cell": {"a": 5.117, "b": 8.429, "c": 8.622}, "sites": [["Y", "2a", 0, 0, 0], ["Cu", "4h", 0, 0.2664, 0.5], ["Cu", "8k", 0.25, 0.25, 0.25], ["Ga", "4g", 0, 0.3474, 0], ["Ga", "4i", 0, 0, 0.3482], ["Ga", "4j", 0.5, 0, 0.1957]], "relaxed_in": "r²SCAN", "starting_structure": "a calculated one from the Alexandria database"}, "values": {"sites": {"Y": {"Vzz_1e21_V_per_m2": -2.37, "asymmetry": 0.14}, "Cu1": {"Vzz_1e21_V_per_m2": 2.5, "asymmetry": 0.72, "Vzz_axis": "along b", "isotope": "63Cu", "quadrupole_coupling_size_MHz": 13.3, "highest_NQR_line_MHz": 7.2}, "Cu2": {"Vzz_1e21_V_per_m2": 2.37, "asymmetry": 0.6, "Vzz_axis": "at 40° to its shortest bond (to Ga)", "isotope": "63Cu", "quadrupole_coupling_size_MHz": 12.6, "highest_NQR_line_MHz": 6.67}, "Ga1": {"Vzz_1e21_V_per_m2": -6.18, "asymmetry": 0.59, "isotope": "69Ga", "quadrupole_coupling_size_MHz": 25.5, "highest_NQR_line_MHz": 13.5}, "Ga2": {"Vzz_1e21_V_per_m2": 7.76, "asymmetry": 0.26, "isotope": "69Ga", "quadrupole_coupling_size_MHz": 32.1, "highest_NQR_line_MHz": 16.2}, "Ga3": {"Vzz_1e21_V_per_m2": 7.43, "asymmetry": 0.68, "isotope": "69Ga", "quadrupole_coupling_size_MHz": 30.7, "highest_NQR_line_MHz": 16.5}}}, "ground_state": {"method": "r²SCAN", "program": "dft", "energy_above_hull_meV_per_atom": 0, "magnetic_order": "none"}, "notes_on_the_results": {"notes": ["At Cu1, a coarser mesh of k-points changes the gradient by 7%.", "At Cu2, a coarser mesh of k-points changes the gradient by 6%.", "By Löwdin's projections, Cu1's d orbitals hold 9.72 electrons, and dxy + dx²−y² − (dxz + dyz)/2 − dz² is +0.02, with z along the axis of Vzz; Cu2's d orbitals hold 9.71 electrons, and dxy + dx²−y² − (dxz + dyz)/2 − dz² is +0.02, with z along the axis of Vzz. These counts move charge from anions to cations, so they compare only between sites with like neighbours, and to about 0.03 electron. A positive imbalance makes Vzz more positive, but uneven p orbitals, which aren't counted, often outweigh it.", "At Y, Ga1, Ga2 and Ga3, a coarser mesh of k-points may change the gradient by up to a quarter, or by 0.04 × 10²¹ V/m² where it is small."]}, "run_times": {"this_property": ["r²SCAN single point with electric field gradients, 2 runs (13 atoms): 11 s (500 k-points) and 27 s (1,215 k-points) on 16 vCPUs (AMD EPYC).", "r²SCAN single point (13 atoms, 500 k-points): 18 s on 16 vCPUs (AMD EPYC).", "Together these used 15 vCPU-minutes."]}}